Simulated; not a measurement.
{"formula": "Ca8PtN4", "space_group": "F-43m", "property": "phonon spectrum", "method": {"name": "harmonic phonons by finite displacements in r²SCAN", "program": "The DFT code for the forces and phonopy 4.13 for the interpolation, with our own scripts for the force constants and sums", "known_error": "In our tests of r²SCAN on insulators without moments, the highest optical frequency at Γ, without any longitudinal shift, was typically 1.3% from the measured one (91 crystals) and the entropy at 298 K 1.2% (62), with nine in ten within about 6 and 4%, but one soft polar mode was 30% too low."}, "notes": ["The force constants are from frozen waves at 3 distinct wavevectors, on a superlattice that is at least 14 Å across.", "The LO–TO splitting is from Born charges and ε∞ found by perturbation theory with r²SCAN.", "The sums over the modes are given whether or not the crystal survives to each temperature, and leave out anharmonicity and thermal expansion.", "An instability between the calculated wavevectors could be missed, as could a weak one to a uniform strain.", "The Debye temperature is that of a Debye spectrum with the same mean frequency, and can lie far from the usual one, which rests on the sound waves.", "The dispersion's lines are in the reciprocal axes of the conventional cell, and run from Γ up to the wave that doubles the primitive cell. A point with * is interpolated, which is least sure for the lowest branches, and can make a real mode imaginary. At ζ = 0 the longitudinal modes have their shift for that direction.", "The values leave out spin–orbit coupling.", "The remaining notes are on the crystal's structure and ground state.", "With spin–orbit coupling a gap in r²SCAN is usually too narrow, so it needn't be nearer the real one than the gap without."], "values": {"has_imaginary_modes": false, "highest_frequency_cm-1": 484, "optical_frequencies_at_gamma_cm-1": [63, 63, 63, 133, 133, 133, 138, 138, 138, 164, 164, 182, 182, 182, 231, 231, 238, 238, 238, 274, 274, 274, 280, 280, 280, 293, 324, 324, 324, 336, 336, 355, 415, 415, 415, 484], "frequencies_at_zone_boundary_cm-1": {"L": [26, 26, 62, 78, 78, 122, 122, 123, 143, 148, 152, 152, 172, 172, 173, 191, 191, 215, 215, 224, 229, 229, 269, 273, 273, 279, 285, 304, 304, 325, 325, 337, 356, 356, 393, 393, 415, 441, 479], "X": [27, 27, 65, 94, 94, 132, 132, 133, 137, 141, 153, 153, 171, 171, 171, 194, 200, 209, 211, 224, 224, 236, 265, 265, 272, 282, 302, 304, 304, 308, 332, 360, 360, 371, 388, 388, 395, 453, 462]}, "dispersion_cm-1": {"(ζ, 0, 0)": {"ζ = 0": [0, 0, 0, 63, 63, 65, 133, 133, 133, 138, 138, 138, 164, 164, 182, 182, 182, 231, 231, 238, 238, 238, 274, 274, 274, 280, 280, 280, 293, 324, 324, 336, 336, 355, 368, 415, 415, 448, 484], "ζ = 1/2*": [26, 26, 52, 78, 78, 96, 131, 131, 134, 136, 143, 143, 176, 179, 179, 181, 182, 220, 226, 230, 230, 235, 269, 269, 274, 286, 287, 297, 297, 327, 335, 335, 341, 349, 402, 406, 406, 431, 481], "ζ = 1": [27, 27, 65, 94, 94, 132, 132, 133, 137, 141, 153, 153, 171, 171, 171, 194, 200, 209, 211, 224, 224, 236, 265, 265, 272, 282, 302, 304, 304, 308, 332, 360, 360, 371, 388, 388, 395, 453, 462]}, "(ζ, ζ, 0)": {"ζ = 0": [0, 0, 0, 63, 63, 65, 133, 133, 133, 138, 138, 138, 164, 164, 182, 182, 182, 231, 231, 238, 238, 238, 274, 274, 274, 280, 280, 280, 293, 324, 324, 336, 336, 355, 368, 415, 415, 448, 484], "ζ = 1/2*": [26, 39, 57, 78, 94, 115, 122, 126, 133, 145, 149, 153, 171, 175, 177, 188, 190, 215, 216, 225, 231, 233, 265, 272, 274, 283, 285, 301, 319, 321, 324, 336, 344, 359, 393, 398, 422, 431, 477], "ζ = 1": [27, 27, 65, 94, 94, 132, 132, 133, 137, 141, 153, 153, 171, 171, 171, 194, 200, 209, 211, 224, 224, 236, 265, 265, 272, 282, 302, 304, 304, 308, 332, 360, 360, 371, 388, 388, 395, 453, 462]}, "(ζ, ζ, ζ)": {"ζ = 0": [0, 0, 0, 63, 63, 65, 133, 133, 133, 138, 138, 138, 164, 164, 182, 182, 182, 231, 231, 238, 238, 238, 274, 274, 274, 280, 280, 280, 293, 324, 324, 336, 336, 355, 368, 415, 415, 448, 484], "ζ = 1/4*": [20, 20, 50, 69, 69, 98, 127, 128, 128, 144, 144, 145, 172, 172, 181, 181, 183, 225, 225, 232, 233, 233, 271, 273, 273, 280, 289, 296, 296, 325, 325, 340, 340, 344, 393, 407, 407, 444, 483], "ζ = 1/2": [26, 26, 62, 78, 78, 122, 122, 123, 143, 148, 152, 152, 172, 172, 173, 191, 191, 215, 215, 224, 229, 229, 269, 273, 273, 279, 285, 304, 304, 325, 325, 337, 356, 356, 393, 393, 415, 441, 479]}}, "density_of_states": {"bin_width_cm-1": 25, "percent_of_modes": [1, 5, 3, 4, 4, 11, 8, 8, 6, 7, 7, 7, 7, 6, 4, 4, 3, 3, 1, 1]}, "mean_frequency_cm-1": 232, "mean_frequency_by_element_cm-1": {"Ca": 197, "Pt": 62, "N": 345}, "debye_temperature_of_the_mean_frequency_K": 446, "widest_gap_cm-1": 22, "branch_groups": [{"branches": 22, "range_cm-1": [0, 238], "kinetic_energy_percent": {"Ca": 82, "Pt": 13}}, {"branches": 16, "range_cm-1": [260, 453], "kinetic_energy_percent": {"N": 63, "Ca": 37}}, {"branches": 1, "range_cm-1": [461, 484], "kinetic_energy_percent": {"N": 96}}], "zero_point_energy_meV_per_atom": 43.2, "vibrational_free_energy_meV_per_atom": {"50 K": 43, "100 K": 40, "200 K": 25, "298 K": 1, "600 K": -114, "1000 K": -326}, "vibrational_entropy_J_per_K_mol_atoms": {"50 K": 3.0, "100 K": 8.5, "200 K": 19.5, "298 K": 27.8, "600 K": 44.1, "1000 K": 56.6}, "isochoric_heat_capacity_J_per_K_mol_atoms": {"50 K": 4.8, "100 K": 11.8, "200 K": 19.4, "298 K": 22.1, "600 K": 24.2, "1000 K": 24.7}, "isochoric_specific_heat_at_298_K_J_per_g_K": 0.502, "mean_on_site_force_constant_N_per_m": {"Ca": 105, "Pt": 79, "N": 104}, "rms_displacement_along_one_axis_at_298_K_Å": {"Ca": 0.117, "Pt": 0.161, "N": 0.114}, "rms_displacement_along_one_axis_at_0_K_Å": {"Ca": 0.052, "Pt": 0.045, "N": 0.064}}, "structure": {"cell": {"a": 10.546}, "sites": [["Ca", "16e", 0.1454, 0.1454, 0.1454], ["Ca", "16e", 0.608, 0.608, 0.608], ["Pt", "4a", 0, 0, 0], ["N", "16e", 0.3765, 0.3765, 0.3765]], "relaxed_in": "r²SCAN", "starting_structure": "a calculated one from the Alexandria database"}, "ground_state": {"method": "r²SCAN", "program": "dft", "energy_above_hull_meV_per_atom": 88, "magnetic_order": "none"}, "notes_on_the_results": {"notes": ["The optical frequencies at Γ are without the shift of the longitudinal modes, which takes none above the highest.", "The zone's boundary is listed only where a wave doubles the cell. The softest mode there has 66% of its kinetic energy on Pt and 30% on Ca, and moves the atoms mostly across the wavevector. Pt moves furthest.", "The remaining notes are on the crystal's structure and ground state.", "At its size, the gap in r²SCAN is typically 20 to 40% too narrow, by our tests, and can be under half the real one."]}, "run_times": {"this_property": ["r²SCAN single point (13 atoms, 6×6×6 k-mesh): 23 s on 4 vCPUs (Intel Xeon).", "r²SCAN single point, 23 runs: from 23 s (13 atoms, 6×6×6 k-mesh) to 92 s (26 atoms, 108 k-points) on 16 vCPUs, summing to 18 min.", "r²SCAN DFPT permittivity and Born charges with their ground state (13 atoms, 5×5×5 k-mesh, further k-points of its own for the field's response): 43 s on 16 vCPUs (Intel Xeon).", "phonopy, phonon spectrum and thermal properties from given force constants (13 atoms): 2 s on 4 vCPUs (AMD EPYC).", "phonopy, phonon density of states from given force constants (13 atoms): 1 s on 4 vCPUs (AMD EPYC).", "phonopy, phonon dispersion from given force constants (13 atoms): 1 s on 4 vCPUs (AMD EPYC).", "Together these used 5.1 vCPU-hours."]}}